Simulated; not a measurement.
{"formula": "MnGaSe3", "space_group": "Cmc2_1", "property": "band gap", "method": {"name": "HSE06, without phonons or spin–orbit coupling", "program": "dft", "known_error": "In our tests HSE06 and r²SCAN disagreed on which magnets are half-metals, as on Co₂MnSi and Co₂FeSi, and we have no test of one spin's gap against measurement."}, "notes": ["HSE06 exaggerates a metal's splitting of the spins, and can make a half-metal of one that really has no such gap, or no moments.", "The calculation keeps the crystal's symmetry, so it could miss a gap that needs orbitals or charges to order, or atoms to pair.", "The remaining notes are on the crystal's structure and ground state.", "Without a U, r²SCAN+rVV10 can turn an insulating sulfide or selenide with moments into a metal, as r²SCAN did GaV₄S₈ in our tests, though most such metals had no gap in HSE06 either.", "r²SCAN+rVV10 can give a metal moments that are too large, or that the real one lacks, and can choose the wrong order."], "values": {"band_gap_eV": 0.0, "gap_of_one_spin_eV": 2.28}, "structure": {"cell": {"a": 3.783, "b": 19.388, "c": 6.225}, "sites": [["Mn", "4a", 0, 0.1688, 0], ["Ga", "4a", 0, 0.3809, 0.0689], ["Se", "4a", 0, 0.0625, 0.7319], ["Se", "4a", 0, 0.2724, 0.2723], ["Se", "4a", 0, 0.3931, 0.6911]], "relaxed_in": "r²SCAN+rVV10", "starting_structure": "a calculated one from the Alexandria database"}, "ground_state": {"method": "r²SCAN+rVV10", "program": "dft", "energy_above_hull_meV_per_atom": 26, "band_gap_eV": 0.0, "magnetic_order": "ferromagnetic"}, "notes_on_the_results": {"notes": ["The valence and conduction bands overlap, by at least 0.52 eV.", "It is a half-metal in HSE06: the minority spin has a gap of 2.28 eV, with the Fermi level about 0.6 eV above the gap's lower edge.", "In r²SCAN+rVV10 it is a half-metal too."]}, "run_times": {"this_property": ["HSE06 single point with band energies (10 atoms, 100 k-points, bands at 6 k-points, spin-polarised): 1.9 min on 16 vCPUs (AMD EPYC).", "HSE06 single point with band energies (10 atoms, 100 k-points, bands at 6 k-points, spin-polarised): 81 s on 32 vCPUs (AMD EPYC).", "PBEsol+U single point, 2 runs (10 atoms, 36 k-points, spin-polarised): 17 to 20 s each on 4 vCPUs (AMD EPYC).", "PBEsol+U search for the lowest filling of the orbitals (10 atoms, 36 k-points, spin-polarised, light settings): 17 s on 4 vCPUs (AMD EPYC).", "Together these used 77 vCPU-minutes."]}}